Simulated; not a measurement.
{"formula": "InTa(PO4)2(SO4)", "space_group": "Cc", "property": "point defect", "of": {"defect": "Mg on In's site"}, "method": {"name": "DD-RSH-CAM supercell at one k-point, with the atoms held where r²SCAN left them after a search in PBEsol, and corrected for its size", "program": "VASP 6.6.1, with our DFT code for the band gap and the permittivities, and pydefect 0.10.1 for the correction", "known_error": "Four deep acceptors' levels were 0.4 to 1.2 eV deeper than measured."}, "notes": ["Charges from +1 to −1 were calculated, in a supercell of 102 atoms whose images lie 9.4 Å apart. There, at one mean-value k-point, away from Γ, VASP relaxed eight defect structures with PBEsol, and then, with r²SCAN, the best at each charge that the defect held. A relaxation stops, often at its first step in the second functional, once it is predicted to gain under 4 meV more in the first or 8 meV in the second, and that gain is counted. One that runs out of steps may have up to 50 meV left. The size correction (after Kumagai and Oba) uses a static permittivity of 7.8 to 9.2 by axis.", "Only the nearest neighbours are listed, so longer bonds may be left out.", "The remaining notes are on the crystal's structure and ground state.", "In a wide-gap oxide of Ti, V, Nb, Ta, Mo or W, the gap in r²SCAN is typically 0 to 15% below the measured edge of absorption, by our tests."], "caution": "Some of these results are doubtful; see the notes after them.", "values": {"host_band_gap_eV": 7.56, "stable_charges": [0, -1], "further_charges_may_be_stable": true, "transition_levels": [{"charges": "0/-1", "above_valence_band_eV": 2.96, "below_conduction_band_eV": 4.61}]}, "structure": {"cell": {"a": 14.635, "b": 8.496, "c": 9.374, "beta": 121.42}, "sites": [["In", "4a", 0.0069, 0.2463, 0.0179], ["Ta", "4a", 0.2061, 0.2586, 0.6148], ["P", "4a", 0.1078, 0.4658, 0.8152], ["P", "4a", 0.4628, 0.3917, 0.8137], ["S", "4a", 0.2503, 0.0971, 0.3188], ["O", "4a", 0.0242, 0.4351, 0.1765], ["O", "4a", 0.0646, 0.3398, 0.8747], ["O", "4a", 0.0559, 0.1979, 0.4676], ["O", "4a", 0.1796, 0.2073, 0.1891], ["O", "4a", 0.1889, 0.4276, 0.4662], ["O", "4a", 0.1786, 0.3861, 0.7544], ["O", "4a", 0.2391, 0.1082, 0.4679], ["O", "4a", 0.2198, 0.0679, 0.7569], ["O", "4a", 0.3599, 0.122, 0.363], ["O", "4a", 0.3593, 0.2899, 0.7534], ["O", "4a", 0.4443, 0.4489, 0.3622], ["O", "4a", 0.4864, 0.4011, 0.6762]], "relaxed_in": "r²SCAN", "starting_structure": "a calculated one from the Materials Project"}, "ground_state": {"method": "r²SCAN", "program": "our DFT code", "energy_above_hull_meV_per_atom": 40, "magnetic_order": "none"}, "notes_on_the_results": {"notes": ["VASP then ran DD-RSH-CAM on three of the defect's structures and on the perfect cell, with the atoms held. Those are the states that were stable in r²SCAN or might become so, and the hybrid hasn't tested any other charge. The valence-band top is the perfect cell's highest level, moved by r²SCAN's step from its k-point to the true top, and the gap of 7.6 eV is DD-RSH-CAM's by our DFT code. These values leave out spin–orbit coupling, which narrows the ground state's gap by 0.06 eV. DD-RSH-CAM's share of exact exchange falls from 100% at short range to 35% at long range, which is the inverse of the crystal's electronic permittivity, and is half way between at 0.4 Å. Where a band edge is made of d levels whose shell isn't full, DD-RSH-CAM's gap can be far too wide: by 1 to 3 eV in the monoxides from MnO to NiO (Liu et al., 2020, J. Phys.: Condens. Matter 32, 015502). In our tests it is 0.7 eV too wide in TiO₂, whose shell is empty, and in LiCoO₂, whose cobalt has no moment, it is 6.5 eV where HSE06 gives 4.2.", "As the Fermi level rises through the gap, the defect's charge goes from 0 to −1. (0/−1) lies 2.96 eV above the valence-band top and 4.61 eV below the conduction-band bottom. No positive state was found to be stable in the gap (but no starting structure put a second hole into the first one's distortion).", "Counting from the valence-band top, the study from r²SCAN's energies, in HSE06's gap of 5.0 eV, has (0/−1) at 1.93 eV. That puts (0/−1) 3.12 eV below HSE06's conduction-band bottom. That study's energy at a charge of 0 isn't plain r²SCAN's, whose self-interaction tends to spread a carrier. The trapped hole's energy is taken from its orbital, as calculated in the same structure without that carrier.", "At a charge of −1, it has 6 O at 1.99 to 2.11 Å, where In had 6 O at 2.08 to 2.20 Å. At a charge of 0, with one unpaired electron and 79% of the atoms' spin on one O, it has 6 O at 1.95 to 2.15 Å, where In had 6 O at 2.08 to 2.20 Å.", "At a charge of 0, DD-RSH-CAM leaves a force of 2.6 eV/Å, net of any in the perfect cell, on an atom, so that state might gain up to some tenths of an eV by relaxing. With self-interaction taken out, the study in r²SCAN traps a hole 1.93 eV from the valence-band top, at a charge of 0. Methods can differ by half an eV or more on such a carrier, even on one structure.", "The remaining notes are on the crystal's structure and ground state.", "The crystal's relaxation moved far from the starting structure."]}, "run_times": {"this_property": ["Our DFT code, r²SCAN DFPT permittivity and Born charges with their ground state (34 atoms, 24 k-points, further k-points of its own for the field's response): 27 s on 16 vCPUs (Intel Xeon).", "Our DFT code, RPA@r²SCAN dielectric matrix at one q-point with its ground state (34 atoms, 1 k-point, 2,075 empty bands, 150 eV screening cutoff): 59 s on 16 vCPUs (Intel Xeon).", "Our DFT code, DD-RSH-CAM single point (34 atoms, 16 k-points): 4.0 min on 16 vCPUs (Intel Xeon).", "Our DFT code, DD-RSH-CAM's screened stand-in single point with band energies (34 atoms, 16 k-points, bands at 1 k-point): 3.9 min on 16 vCPUs (Intel Xeon).", "Our DFT code, r²SCAN single point (34 atoms, 24 k-points): 43 s on 4 vCPUs (Intel Xeon).", "Our DFT code, HSE06 single point with band energies (34 atoms, 16 k-points, bands at 1 k-point): 4.8 min on 16 vCPUs (Intel Xeon).", "Our DFT code, r²SCAN single point with band energies (34 atoms, 36 k-points, bands at 4 k-points): 12 s on 16 vCPUs (Intel Xeon).", "Our DFT code, r²SCAN DFPT Γ-point phonons, permittivity and Born charges with their ground state (34 atoms, 24 k-points, further k-points of its own for the field's response): 6.3 min on 16 vCPUs (Intel Xeon).", "pydefect, finite-size charge corrections, 18 runs: 2 to 5 s each on 4 vCPUs, summing to 53 s.", "Its runs, timed or not, include those on the perfect crystal, and the semilocal search for the defect's structures."]}}